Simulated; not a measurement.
{"formula": "CsAu", "space_group": "Pm-3m", "property": "relaxed structure and ground state", "method": {"name": "AM05", "program": "VASP 6.6.1", "in_general": "The crystal is relaxed with density functional theory in VASP, a plane-wave PAW code, using AM05, a GGA functional, with spin. DFT starts from a learned potential's guess (PET-MAD or PET-OMat) where that lies near the starting structure, and from the starting structure too where the guess goes far. A few collinear magnetic orders are tried wherever a moment survives, and the relaxation keeps the starting symmetry unless such an order lowers it. All this is at 0 K, for perfectly ordered crystals, without zero-point energy, spin–orbit coupling, a Hubbard U or long-range dispersion forces. VASP gives the energies, forces and stresses, and our own optimiser moves the atoms and the cell, with the stress corrected for the finite cutoff."}, "structure": {"cell": {"a": 4.272}, "sites": [["Cs", "1a", 0, 0, 0], ["Au", "1b", 0.5, 0.5, 0.5]], "relaxed_in": "AM05", "starting_structure": "a measured one from the Crystallography Open Database", "before_relaxation": {"space_group": "Pm-3m", "cell": {"a": 4.258}, "sites": [["Cs", "1a", 0, 0, 0], ["Au", "1b", 0.5, 0.5, 0.5]]}}, "values": {"volume_Å3_per_atom": 38.98, "density_g_per_cm3": 7.03, "formation_energy_eV_per_atom": -0.152, "band_gap_eV": 0.99, "least_direct_gap_eV": 1.62, "magnetic_order": "none"}, "measured": ["Measured at 293 K: a = 4.258 Å (Zachwieja, Zeitschrift für anorganische und allgemeine Chemie 619, 1095, 1993; COD 1517937). The relaxed volume is 1.0% larger."], "notes_on_the_results": {"notes": ["Relaxed CsAu: space group Pm-3m, 2 atoms in the primitive cell, 38.98 Å³ per atom, 7.03 g/cm³", "Neighbours: Cs has 8 Au at 3.70 Å and 6 Cs at 4.27 Å. Au has 8 Cs at 3.70 Å [cube].", "Formation energy: −0.152 eV per atom, from bcc Cs (space group Im-3m) and fcc Au (space group Fm-3m).", "Magnetism: no moments survive from a start with parallel spins.", "Band gap (AM05): 0.99 eV, indirect, from R to X. The least direct gap is 1.62 eV, at R."]}, "run_times": {"this_calculation": ["VASP, AM05 single point (2 atoms, 54 k-points, spin-polarised, light settings): 14 s on 16 vCPUs (AMD EPYC).", "The learned potential PET-OMat, finite-difference Hessian to precondition DFT's relaxation, 2 runs (2 atoms): 10 to 12 s each on 4 vCPUs (AMD EPYC).", "VASP, AM05 relaxation, 2 runs (2 atoms, 3 steps): 26 s (54 k-points) and 31 s (256 k-points) on 16 vCPUs (AMD EPYC).", "VASP, AM05 single point with band energies (2 atoms, 250 k-points, bands at 97 k-points): 25 s on 16 vCPUs (AMD EPYC).", "Together these used 27 vCPU-minutes."]}}